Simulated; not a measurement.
{"formula": "LiAsF6", "space_group": "R-3", "property": "point defect", "of": {"defect": "As on Li's site"}, "method": {"name": "HSE06 supercell at one k-point, with the atoms held where r²SCAN left them after a search in PBEsol, and corrected for its size", "program": "VASP 6.6.1, with our DFT code for the band gap and the permittivities, and pydefect 0.10.1 for the correction"}, "notes": ["Charges from +4 to −2 were calculated, in a supercell of 64 atoms whose images lie 9.9 Å apart. There, at one mean-value k-point, away from Γ, VASP relaxed 28 defect structures with PBEsol, and then, with r²SCAN, the best at each charge that the defect held. A relaxation stops, often at its first step in the second functional, once it is predicted to gain under 4 meV more in the first or 8 meV in the second, and that gain is counted. One that runs out of steps may have up to 50 meV left. The size correction (after Kumagai and Oba) uses a static permittivity of 4.9 to 5.4 by axis.", "Only the nearest neighbours are listed, so longer bonds may be left out.", "The remaining notes are on the crystal's structure and ground state.", "The gap of a halide in r²SCAN is typically 25 to 35% too narrow, by our tests."], "caution": "Some of these results are doubtful; see the notes after them.", "structure": {"cell": {"a": 4.943, "c": 13.069}, "sites": [["Li", "3a", 0, 0, 0], ["As", "3b", 0, 0, 0.5], ["F", "18f", 0.0289, 0.4009, 0.2435]], "relaxed_in": "r²SCAN", "starting_structure": "a calculated one from the Materials Project"}, "values": {"host_band_gap_eV": 8.38, "stable_charges": null, "transition_levels": [{"charges": "+4/+2", "above_valence_band_eV": null, "below_conduction_band_eV": null}, {"charges": "+2/0", "above_valence_band_eV": 4.74, "below_conduction_band_eV": 3.64}, {"charges": "0/-1", "above_valence_band_eV": 6.17, "below_conduction_band_eV": 2.21}, {"charges": "-1/-2", "above_valence_band_eV": 6.29, "below_conduction_band_eV": 2.09}]}, "ground_state": {"method": "r²SCAN", "program": "our DFT code", "energy_above_hull_meV_per_atom": 0, "magnetic_order": "none"}, "repeats": [{"of": "the study of a defect in HSE06", "report": ["Where the record gives no value, any figure that this repeat has for it isn't a value either.", "Our DFT code repeated one HSE06 run for each charge that counts, on the structure that was picked from VASP's runs, with its own PAW files. Counting from the valence-band top, it has (+4/+2) at 2.11 eV (1.94 eV); (+2/0) at 4.76 eV (4.74 eV); (0/−1) at 6.27 eV (6.17 eV); (−1/−2) at 6.33 eV (6.29 eV). VASP's values are in brackets. The gap, the step from the supercell's k-point to the true valence-band top and the permittivity weren't repeated. Our DFT code's orbitals weren't examined, so VASP's runs decide which states count.", "The repeat doesn't remove any doubt that the notes give."], "run_times": {"this_calculation": ["Our DFT code, HSE06 single point, 8 runs (64 atoms, 1 k-point): from 38 s (charged cell) to 1.9 min (spin-polarised, charged cell) on 16 vCPUs, summing to 9.2 min.", "pydefect, finite-size charge corrections, 6 runs: 2 s each on 4 vCPUs (AMD EPYC), summing to 12 s.", "Our DFT code, r²SCAN single point with band energies (8 atoms, 6×6×6 k-mesh, bands at 26 k-points): 11 s on 4 vCPUs (Intel Xeon).", "Together these used 2.5 vCPU-hours."]}}], "notes_on_the_results": {"notes": ["VASP then ran HSE06 on seven of the defect's structures and on the perfect cell, with the atoms held. Those are the states that were stable in r²SCAN or might become so, and the hybrid hasn't tested any other charge. The valence-band top is the perfect cell's highest level, moved by r²SCAN's step from its k-point to the true top, and the gap of 8.4 eV is HSE06's by our DFT code.", "The study in r²SCAN has these doubts. At a charge of +4, but for the move of the valence-band top to HSE06's, holes are bound hardly more deeply than in the perfect crystal, if at all, and may lie on the host. So that charge isn't counted. Whether a charge more positive than +2 is stable isn't known, since that turns on an energy that this method can't give. The hybrid ran only on its structures, so a level beside a charge of +4 isn't settled here either.", "As the Fermi level rises through the gap, the defect's charge seems to go from +4 to +2, then 0, then −1, then −2. (+4/+2) isn't settled, and came out 1.94 eV above the valence-band top and 6.43 eV below the conduction-band bottom. It takes more than one electron at once (negative U), and there the charge +3 lies 0.94 eV higher. (+2/0) lies 4.74 eV above the valence-band top and 3.64 eV below the conduction-band bottom. It takes more than one electron at once (negative U), and there the charge +1 lies 0.30 eV higher. (0/−1) lies 6.17 eV above the valence-band top and 2.21 eV below the conduction-band bottom. (−1/−2) lies 6.29 eV above the valence-band top and 2.09 eV below the conduction-band bottom.", "Counting from the valence-band top, the study from r²SCAN's energies, in the same gap, has (+4/+2) at 1.94 eV; (+2/0) at 4.69 eV; (0/−1) at 6.06 eV; (−1/−2) at 6.32 eV. Not all of that study's levels are settled.", "At a charge of +4, it has 6 F at 1.75 Å, where Li had 6 F at 2.02 Å. At a charge of +2, it has 6 F at 2.04 to 2.08 Å, where Li had 6 F at 2.02 Å. At a charge of 0, it has 2 F at 1.71 to 2.20 Å, where Li had 6 F at 2.02 Å (of which 4 F are now 2.39 to 3.05 Å away), and lies 1.0 Å off the site, and one F atom has moved 1.5 Å off its site. At a charge of −1, with one unpaired electron and 39% of the atoms' spin on one As, it has 2 F at 1.74 to 1.77 Å, where Li had 6 F at 2.02 Å (of which 4 F are now 2.54 to 3.18 Å away), and lies 1.2 Å off the site, and 2 F atoms have moved 1.1 to 1.5 Å off their sites. At a charge of −2, it has 2 F at 1.75 Å, where Li had 6 F at 2.02 Å (of which 4 F are now 2.49 to 3.17 Å away), and lies 1.2 Å off the site, and 2 F atoms have moved 1.4 to 1.5 Å off their sites.", "The charge −1 is stable by only 0.06 eV, which is within this method's error, so it may not be stable at all. In the study in r²SCAN, the last electron at a charge of −2 is bound hardly more deeply, if at all, than one that traps itself in the perfect crystal, which gains 1.91 eV with its self-interaction avoided. So it may belong or pass to the host, and that charge may not be stable. HSE06 often makes so wide a gap too narrow, by a few tenths of an eV or, in the widest, by over 2 eV, so levels may lie further from one edge or both than is given, and one just inside the true gap may be missed."], "on_the_method": {"known_error": "This sort of defect wasn't checked systematically, but donors' levels deeper than 0.1 eV were 0.3 eV from measured ones on average, and anion vacancies' 0.5 eV."}}, "run_times": {"this_property": ["Our DFT code, r²SCAN single point (8 atoms, 100 k-points): 5 s on 4 vCPUs (Intel Xeon).", "Our DFT code, HSE06 single point with band energies (8 atoms, 4×4×4 k-mesh, bands at 2 k-points): 12 s on 16 vCPUs (Intel Xeon).", "Our DFT code, r²SCAN single point with band energies (8 atoms, 6×6×6 k-mesh, bands at 4 k-points): 7 s on 4 vCPUs (Intel Xeon).", "Our DFT code, r²SCAN DFPT Γ-point phonons, permittivity and Born charges with their ground state (8 atoms, 100 k-points, further k-points of its own for the field's response): 9 s on 16 vCPUs (AMD EPYC).", "pydefect, finite-size charge corrections, 33 runs: 1 to 3 s each on 4 vCPUs (AMD EPYC), summing to 75 s.", "Its runs, timed or not, include those on the perfect crystal, and the semilocal search for the defect's structures."]}}